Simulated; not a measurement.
{"formula": "La4MnOS6", "space_group": "P6_3mc", "property": "electronic permittivity and Born charges", "method": {"name": "HSE06 perturbation theory, with the ions held, on the structure from r²SCAN, in its magnetic order", "program": "dft", "known_error": "In our tests of HSE06 on 15 magnetic insulators, beside four in which it gave no value or didn't finish, the electronic permittivity was typically 6% from the measured one, and no crystal's mean error was much over 10%, except in two compounds of Eu, whose values were 20 and 51% too high."}, "notes": ["The indices and the reflectance, at normal incidence, hold well below the gap and above the vibrations, and the polarisability is by Clausius and Mossotti's relation. A single permittivity is a mean over directions, and the single index and the reflectance follow from the mean electronic permittivity. The principal indices are listed lowest first, and the birefringence is their spread.", "Tensors have x along a and y in the plane of a and b, and a Born tensor is that of the atom at its site's listed position, with a row for each direction of the field. An element's sites are numbered in the structure's order.", "The structure's stability wasn't tested in HSE06.", "The remaining notes are on the crystal's structure and ground state.", "r²SCAN can choose the wrong magnetic order, or give one to a crystal that really has none."], "caution": "Some of these results are doubtful; see the notes after them.", "values": {"electronic_permittivity": 6.31, "refractive_index": 2.51, "principal_refractive_indices": [2.504, 2.504, 2.527], "birefringence": 0.023, "reflectance_below_the_gap": 0.185, "electronic_polarisability_Å3_per_formula_unit": 41.0, "electronic_permittivity_tensor": [[6.27, 0, 0], [0, 6.27, 0], [0, 0, 6.38]], "born_charges_e": [{"site": "La1", "mean": 4.36, "tensor": [[4.16, 0, 0], [0, 4.16, 0], [0, 0, 4.75]]}, {"site": "La2", "mean": 4.21, "tensor": [[4.48, -0.26, 0.18], [-0.26, 4.18, -0.1], [-0.08, 0.05, 3.97]]}, {"site": "Mn", "mean": 2.29, "tensor": [[1.97, 0, 0], [0, 1.97, 0], [0, 0, 2.91]]}, {"site": "O", "mean": -3.34, "tensor": [[-3.27, 0, 0], [0, -3.27, 0], [0, 0, -3.47]]}, {"site": "S1", "mean": -2.6, "tensor": [[-2.58, -0.02, -0.31], [-0.02, -2.6, 0.18], [-0.11, 0.06, -2.63]]}, {"site": "S2", "mean": -2.71, "tensor": [[-2.71, 0.02, -0.02], [0.02, -2.68, 0.01], [-0.14, 0.08, -2.74]]}]}, "structure": {"cell": {"a": 9.517, "c": 6.855}, "sites": [["La", "2b", "1/3", "2/3", 0], ["La", "6c", 0.1975, 0.8025, 0.4672], ["Mn", "2a", 0, 0, 0.2804], ["O", "2b", "1/3", "2/3", 0.3459], ["S", "6c", 0.1231, 0.8769, 0.0679], ["S", "6c", 0.4693, 0.5307, 0.7453]], "relaxed_in": "r²SCAN", "starting_structure": "a measured one from the Crystallography Open Database"}, "ground_state": {"method": "r²SCAN", "program": "dft", "energy_above_hull_meV_per_atom": 15, "magnetic_order": "antiferromagnetic"}, "notes_on_the_results": {"notes": ["The field's k-mesh was a little too coarse. So HSE06's response is corrected by half of the change that PBEsol+U shows from that mesh to a converged one, since HSE06's electronic permittivity changed by about that share in our tests. Uncorrected, the mean electronic permittivity is 6.22.", "The remaining notes are on the crystal's structure and ground state.", "Without a U, the gap in r²SCAN of a compound with moments on an open d shell can be several times too narrow."]}, "run_times": {"this_property": ["HSE06 single point (24 atoms, 12 k-points, spin-polarised): 84 s on 16 vCPUs (AMD EPYC).", "HSE06 DFPT permittivity and Born charges with their ground state (24 atoms, 12 k-points, spin-polarised): 20 min on 32 vCPUs (AMD EPYC).", "PBEsol+U single point (24 atoms, 36 k-points, spin-polarised): 37 s on 4 vCPUs (AMD EPYC).", "PBEsol+U single point (24 atoms, 96 k-points, spin-polarised): 27 s on 16 vCPUs (AMD EPYC).", "PBEsol+U single point with band energies, 2 runs (24 atoms, 96 k-points, spin-polarised): 57 s (bands at 34 k-points) and 67 s (bands at 51 k-points) on 16 vCPUs (AMD EPYC).", "PBEsol+U DFPT permittivity and Born charges with their ground state (24 atoms, 12 k-points, spin-polarised): 1.7 min on 16 vCPUs (AMD EPYC).", "PBEsol+U DFPT permittivity and Born charges with their ground state (24 atoms, 36 k-points, 6×6×6 k-mesh for the field's response in a reduced basis, spin-polarised): 4.6 min on 32 vCPUs (AMD EPYC).", "Together these used 15 vCPU-hours."]}}